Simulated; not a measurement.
{"formula": "Si5H8Cl4", "space_group": "I-4", "property": "lattice thermal conductivity", "of": {"temperature_K": 600}, "method": {"name": "the phonons' Boltzmann equation with three-phonon, four-phonon and isotope scattering, and wave-like tunnelling between branches, on forces from r²SCAN+rVV10", "program": "The DFT code, phono3py 4.13 and FourPhonon 1.3, with our own scripts for the force constants", "known_error": "In our tests near 300 K, some in PBEsol, crystals that were too anharmonic for this method or had imaginary modes came out at 0.3 to 4 times the measured value."}, "notes": ["An element's sites are numbered in the order in which the structure lists them.", "Wavevectors q are in the reciprocal axes of the conventional cell. After ≡ comes the shortest equivalent one.", "The remaining notes are on the crystal's structure and ground state.", "In a crystal of molecules, the gap in r²SCAN+rVV10 was typically 35 to 45% narrower than by G₀W₀ in our tests."], "caution": "Some of these results are doubtful; see the notes after them.", "values": {"conductivity_W_per_m_K": null}, "structure": {"cell": {"a": 9.075, "c": 6.914}, "sites": [["Si", "2a", 0, 0, 0], ["Si", "8g", 0.0681, 0.1945, 0.2051], ["H", "8g", 0.0094, 0.174, 0.4029], ["H", "8g", 0.0267, 0.3412, 0.1286], ["Cl", "8g", 0.193, 0.7033, 0.7636]], "relaxed_in": "r²SCAN+rVV10", "starting_structure": "a measured one from the Crystallography Open Database"}, "ground_state": {"method": "r²SCAN+rVV10", "program": "dft", "energy_above_hull_meV_per_atom": 32, "magnetic_order": "none"}, "notes_on_the_results": {"notes": ["The conductivity isn't settled, since the calculation gives its phonons a mean width of 30.4% of their frequencies, counting none as over 100%, which is too wide for the method, whose limit is 8%. That width may be the method's error, since the crystal has stiff bonds, with phonons up to 2257 cm⁻¹, and where such bonds swing, as in a molecular ion, this method can overstate four-phonon scattering. Without four-phonon scattering, whose calculated rates are unsure once they are so high, the mean width would be 4.0%. The fitted force constants give no imaginary phonon.", "Much of the heat would pass by tunnelling between modes, which this method overestimates in a crystal of weakly bound layers, chains or molecules. The solution itself came to 1.32 W/(m K), as a mean over directions. That and the figures below may be far off, and count as no values. In our tests, crystals that were too anharmonic mostly came out at 0.4 to 0.9 times their measured conductivities, but CuI at 4 times. The force constants were fitted to the forces in 82 randomly displaced supercells, with Born charges found by perturbation theory with r²SCAN.", "By direction, the solution came to 1.22 W/(m K) in the plane of a and b, and 1.53 along c. The lowest isn't settled, since much of it is tunnelling between modes, which this method overestimates across weakly bound layers or chains.", "The heat capacity is 1.92 MJ/(m³ K). In displacements as large as classical thermal motion's, the cubic forces are 25% of the harmonic ones. The strongest bonds set that figure, which says little of a loosely held atom. Over all the modes, most of which carry little heat, the phonons' widths are on average 30.4% of their frequencies, and would be 4.0% without four-phonon scattering. Four-phonon collisions make 29% of the scattering of those that carry the heat.", "Half of the heat is carried by phonons below 35 cm⁻¹, and nine tenths below 63, in a spectrum that reaches 2257 and whose widest gap runs from 933 to 2224. Half is carried by free paths of over 4.0 nm, in modes that hold 0.45% of the heat capacity. Half is carried by phonons that are faster than 2.1 km/s, and half by those that live longer than 1.8 ps. These medians follow whichever modes still carry the heat, so more scattering can raise them.", "By frequency, 17% of the heat is carried below 20 cm⁻¹, and from there, in steps of 10 cm⁻¹, the shares are 24, 25, 15, 8, 3, 3 and 1%, with 4% above 90. By branch, counted from the lowest at each wavevector, the first 6 carry 28, 34, 28, 2, 2 and 1%, and the other 45 together 5%.", "These are the 8 modes with the largest shares of the heat on this mesh of 350 wavevectors, each with its number of equivalent wavevectors, its frequency, speed and lifetime, and their joint share: branch 3 at q = (1/5, 0, 1/7), ×8, 36 cm⁻¹, 3.3 km/s, 1.9 ps, 6.1%; branch 1 at q = (1/5, 0, 0), ×4, 16 cm⁻¹, 2.1 km/s, 7.2 ps, 5.8%; branch 3 at q = (1/5, 0, 0), ×4, 26 cm⁻¹, 3.4 km/s, 2.7 ps, 5.6%; branch 2 at q = (1/5, 0, 0), ×4, 17 cm⁻¹, 2.3 km/s, 5.7 ps, 5.3%; branch 2 at q = (1/5, 0, 1/7), ×8, 22 cm⁻¹, 2.0 km/s, 4.3 ps, 5.2%; branch 3 at q = (1/5, 1/5, 0), ×4, 36 cm⁻¹, 3.2 km/s, 2.3 ps, 3.6%; branch 3 at q = (1/5, 1/5, 1/7), ×8, 43 cm⁻¹, 2.8 km/s, 1.6 ps, 3.5%; branch 1 at q = (1/5, 0, 1/7), ×8, 22 cm⁻¹, 2.1 km/s, 2.4 ps, 3.1%. The modes nearest Γ also stand for the longer waves that the mesh misses, so their shares, and those of the lowest frequencies, depend on the mesh. The four-phonon rates are sampled at random, so the lifetime and share of a mode that is scattered mostly that way can be far off.", "It would be 9% higher without four-phonon scattering, the same with one isotope of each element, and the same by relaxation times. Tunnelling between modes gives 87% of it, or 1.2 W/(m K), which is left out of the shares of the heat above. Our own correction for the longest sound waves, which phono3py's mesh samples poorly, gives 3% of the conductivity. In grains of 100 nm, whose walls scatter every phonon, it is 1.31 W/(m K), or 99% as much. That includes 1.2 W/(m K) of tunnelling, which was calculated again with the walls' scattering added to the modes' widths. Of the heat in those grains, tunnelling aside, half is carried below 35 cm⁻¹ and nine tenths below 65, and the lowest three branches carry 89%. Tunnelling isn't calculated again for the mean values without four-phonon scattering and with one isotope of each element, but is held at 1.2 W/(m K).", "By the fitted force constants, the lowest optical mode at Γ is 61 cm⁻¹, with 86% of its kinetic energy on Cl and 13% on Si (13% on Si2); and the lowest mode of the waves that double the cell, at the zone-boundary point q = (0, 0, 1) ≡ (1, 0, 0), is 41 cm⁻¹, moving the atoms mostly perpendicular to c, with 72% of its kinetic energy on Cl and 26% on Si (26% on Si2). A mode can be low because its atoms are heavy, so these shares needn't show which atom is held most loosely.", "At 600 K its phonons are strongly damped. Heat then also shifts their frequencies, which is left out, and can change the value by a third or more. The widths and the four-phonon share may be too high, and the conductivity too low, since the crystal has stiff bonds, with phonons up to 2257 cm⁻¹, and where such bonds swing, as in a molecular ion, this method can overstate four-phonon scattering. Hydrogen's zero-point motion is large, and its effect on the force constants is left out. In our test, r²SCAN gave LiH 1.5 times its measured conductivity, and NaH 3 times a pressed pellet's.", "A separate calculation of its harmonic spectrum, by frozen waves, found no imaginary mode at its own wavevectors."]}, "run_times": {"this_property": ["Drawing of randomly displaced supercells: 2 s on 4 vCPUs (Intel Xeon).", "r²SCAN+rVV10 single point, 84 runs: from 3 s (51 atoms, 4 k-points) to 17 s (85 atoms, 2×2×2 k-mesh) on 16 vCPUs, summing to 12 min.", "r²SCAN+rVV10 single point, 2 runs (68 atoms, 2 k-points): 22 s each on 4 vCPUs (Intel Xeon).", "r²SCAN DFPT permittivity and Born charges with their ground state (17 atoms, 32 k-points, further k-points of its own for the field's response): 19 s on 16 vCPUs (Intel Xeon).", "phono3py and FourPhonon, phonon Boltzmann transport with three-phonon scattering and randomly sampled four-phonon processes, after a fit of force constants to given forces (17 atoms, 350 three-phonon q-points): 3.4 min on 16 vCPUs (AMD EPYC).", "Together these used 4.1 vCPU-hours."]}}